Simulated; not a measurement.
{"formula": "CrAmTeO6", "space_group": "P-31c", "property": "relaxed structure and formation energy", "method": {"name": "r²SCAN+U (U = 1 eV on Cr)", "program": "dft", "known_error": "On oxides and halides with a U in our tests, it missed measured formation enthalpies by 0.03 eV per atom and volumes by 1% on average."}, "notes": ["DFT took every step of the relaxation. No distortion of lower symmetry was looked for, except any that an order of spins or orbitals brings, so the crystal may be unstable against one.", "The values with spin–orbit coupling rest on a further run, with no atom moved and the spins started along c. All the others leave it out. With Pa to Cm we haven't tested the coupling's effect on the formation energy against measurement, and it can differ much between functionals and between programs.", "The hull is built from a list of measured and predicted phases of these elements, in the same method. Most of those were relaxed by a learned potential and then loosely by DFT, which in a few left the potential's cell as it was.", "The energies of the metals with a U, and of O₂, F₂ and Cl₂, each have a shift that is fitted to measured formation enthalpies.", "The density takes Am's mass number as 243.", "Our list of phases has no other structure of this formula, so none was compared.", "Nearly all the compounds of Am from which the hull is built are copies of like elements' compounds, so a missing competing phase is likelier than usual.", "A partly filled 5f shell has several states in r²SCAN, and a calculation can end in one that is up to 0.1 eV per atom above the lowest, with another gap and another ranking of the magnetic orders. In our tests against measurement, r²SCAN bound trivalent americium too weakly, by about 0.8 eV for each Am atom, and tetravalent by 0.4. So it can make americium divalent where it really isn't.", "The moments on americium are the spins alone, without the orbital moment. In trivalent americium, the usual kind, the orbital moment cancels the spin, so americium may really have no moment.", "Americium has no stable isotope, so this crystal is radioactive.", "Its gap is called direct or indirect in the zone of the magnetic cell, which is twice as large as the crystal's primitive cell and folds its bands. r²SCAN puts the filled 5f levels of americium too high and the empty ones too low, so the real gap may be much wider than r²SCAN's, as it was by 1.5 to 2 eV in our tests of three dioxides.", "With spin–orbit coupling a gap in r²SCAN+U is usually too narrow, so it needn't be nearer the real one than the gap without.", "r²SCAN+U can choose the wrong magnetic order, or give one to a crystal that really has none."], "caution": "Some of these results are doubtful; see the notes after them.", "structure": {"cell": {"a": 5.151, "c": 10.153}, "sites": [["Cr", "2c", "1/3", "2/3", 0.25], ["Am", "2b", 0, 0, 0], ["Te", "2d", "2/3", "1/3", 0.25], ["O", "12i", 0.0082, 0.3711, 0.644]], "relaxed_in": "r²SCAN+U (U = 1 eV on Cr)", "before_relaxation": {"source": "a guess, made by putting other elements into another crystal's structure, with its cell estimated from like compounds, by learned potentials and a fit to DFT's volumes", "space_group": "P-31c", "cell": {"a": 5.124, "c": 10.187}, "sites": [["Cr", "2c", "1/3", "2/3", 0.25], ["Am", "2b", 0, 0, 0], ["Te", "2d", "2/3", "1/3", 0.25], ["O", "12i", 0.0067, 0.3712, 0.6444]]}}, "values": {"formation_energy_eV_per_atom": -2.221, "energy_above_hull_meV_per_atom": 0, "band_gap_eV": 0.62, "gap_is_direct": false, "least_direct_gap_eV": 0.65, "density_g_per_cm3": 7.38, "volume_Å3_per_atom": 12.96, "magnetic_order": "antiferromagnetic", "kind_of_order_is_decided_in_this_method": true, "net_moment_μB_per_formula_unit": 0.0, "formation_energy_with_spin_orbit_eV_per_atom": -2.224, "band_gap_with_spin_orbit_eV": 0.5, "dimensions_of_bonding": 3, "is_polar": false, "nearest_neighbours_Å": {"Te–O": 1.93, "Cr–O": 1.99, "Am–O": 2.39}, "neighbours": {"Cr": "6 O at 1.99 Å [CrO₆ octahedron, angles 80 to 94°]", "Am": "6 O at 2.39 Å [AmO₆ octahedron, angles 86 to 94°]", "Te": "6 O at 1.93 Å [TeO₆ octahedron, angles 83 to 94°]", "O": "1 Te at 1.93 Å, 1 Cr at 1.99 Å (Te–O–Cr 99°) and 1 Am at 2.39 Å"}, "shortest_distances_of_other_pairs_Å": {"Cr–Am": 3.91}, "lowest_mixture_of_other_formulas": [{"formula": "Cr2TeO6", "space_group": "P4_2/mnm", "share_of_atoms": 0.5, "formation_energy_eV_per_atom": -1.906}, {"formula": "AmO2", "space_group": "Fm-3m", "share_of_atoms": 0.333, "formation_energy_eV_per_atom": -3.191}, {"formula": "TeO2", "space_group": "P2_12_12_1", "share_of_atoms": 0.167, "formation_energy_eV_per_atom": -1.158, "structure_is_from": "our own calculations"}], "energy_above_that_mixture_meV_per_atom": -12}, "notes_on_the_results": {"notes": ["Through its 6 O, Cr shares edges with 3 Te, and corners with 6 Am. Through its 6 O, Am shares corners with 6 Cr and 6 Te. Through its 6 O, Te shares edges with 3 Cr, and corners with 6 Am.", "The formation energy is relative to Cr's fitted energy, distorted double hcp Am (antiferromagnetic in r²SCAN, unlike the real metal), trigonal Te and O₂'s fitted energy.", "The TeO₂ in the mixture lies 2 meV per atom below its usual form, which is in space group P4_32_12 (COD 1530871).", "The relaxed crystal is itself among the listed phases, one built by analogy with a form of EuCrTeO₆.", "In its magnetic order, a distortion strains the crystal by up to 0.7% and shifts atoms by up to 0.02 Å, which is averaged out in the structure that is given. Before that averaging, Am has 6 O (4 at 2.38 and 2 at 2.41 Å).", "Occupations of the d shells' natural orbitals, out of 1 for each spin, with U = 1 eV on Cr: Cr, majority 0.98 × 3, 0.31, 0.30 and minority 0.24 × 2, 0.09 × 2, 0.07.", "Spin–orbit coupling changes the gap by at most a third, and on average narrows the direct gaps by under a third of the least one, so the bands are taken not to be inverted by it. Its band edges weren't searched for again with spin–orbit coupling, so its gap with that may be too wide."]}, "run_times": {"relaxation_and_ground_state": ["r²SCAN+U single point, 6 runs (18 atoms, spin-polarised): from 53 s (48 k-points) to 2.4 min (150 k-points, light settings) on 4 vCPUs (Intel Xeon), summing to 8.0 min.", "r²SCAN+U single point, 19 runs (spin-polarised): from 22 s (18 atoms, 192 k-points, light settings) to 7.7 min (36 atoms, 90 k-points) on 16 vCPUs, summing to 43 min.", "r²SCAN+U search for the lowest filling of the orbitals (18 atoms, 12 k-points, spin-polarised, light settings): 4.6 min on 4 vCPUs (Intel Xeon).", "r²SCAN+U relaxation, 3 runs (spin-polarised): from 2.1 min (18 atoms, 256 k-points, 6 steps) to 6.8 min (36 atoms, 54 k-points, 5 steps) on 16 vCPUs (Intel Xeon), summing to 16 min.", "r²SCAN+U single point with band energies, 3 runs (36 atoms, spin-polarised): from 83 s (36 k-points, bands at 13 k-points) to 4.9 min (90 k-points, bands at 122 k-points) on 16 vCPUs (Intel Xeon), summing to 8.6 min.", "r²SCAN+U+SOC single point with band energies (36 atoms, 36 k-points, bands at 13 k-points): 14 min on 16 vCPUs (Intel Xeon).", "Together these used 22 vCPU-hours."]}}